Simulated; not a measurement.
{"formula": "MgSe2", "space_group": "Pa-3", "property": "Seebeck coefficient against doping and temperature", "of": {"carriers": "holes"}, "method": {"name": "Boltzmann equation at a constant relaxation time, on r²SCAN's bands with spin–orbit coupling", "program": "The DFT code and BoltzTraP2 26.3.1"}, "notes": ["BoltzTraP2 interpolated the bands from 173 k-points that symmetry leaves distinct, and misses further points near the edges by about 2 meV.", "Each mass is that of one parabolic band with as many holes and the same conductivity or Seebeck coefficient.", "While one sign of carrier conducts, the coefficient depends on how the relaxation time changes with energy, and not on its length. The second set of values has scattering in proportion to the density of states, which in doped crystals missed measurements by more, nearly always falling short, and sometimes had the wrong sign.", "The highest power factor is sought among the dopings of 10¹⁷ to 10²¹ per cm³ that give the coefficient the carriers' own sign, and leave the Fermi level within 0.5 eV of the gap.", "Doping only moves the Fermi level in the static crystal's bands, which is crude at 10²¹ per cm³. Phonon drag and polarons are left out, and whether the crystal can be so doped or so heated isn't calculated.", "The remaining notes are on the crystal's structure and ground state.", "The gap in r²SCAN is typically 20 to 30% too narrow, by our tests."], "caution": "Some of these results are doubtful; see the notes after them.", "structure": {"cell": {"a": 6.473}, "sites": [["Mg", "4a", 0, 0, 0], ["Se", "8c", 0.394, 0.394, 0.394]], "relaxed_in": "r²SCAN", "starting_structure": "a calculated one from the Materials Project"}, "values": {"net_doping_per_cm3": [1e+18, 1e+19, 1e+20, 1e+21], "seebeck_coefficient_microvolt_per_K": {"300 K": [636, 438, 243, 74], "600 K": [708, 510, 313, 124], "900 K": [747, 548, 350, 156]}, "seebeck_coefficient_with_scattering_by_density_of_states_microvolt_per_K": {"300 K": [606, 409, 216, 57], "600 K": [680, 482, 285, 98], "900 K": [717, 519, 321, 126]}, "conductivity_over_relaxation_time_1e18_per_ohm_m_s": {"300 K": [0.032, 0.32, 3.2, 30], "600 K": [0.03, 0.3, 3.0, 28], "900 K": [0.027, 0.27, 2.7, 25]}, "fermi_level_below_the_valence_band_top_eV": {"300 K": [-0.13, -0.07, -0.01, 0.11], "600 K": [-0.31, -0.19, -0.07, 0.1], "900 K": [-0.51, -0.33, -0.15, 0.07]}, "conductivity_mass_in_electron_masses": {"300 K": [0.88, 0.88, 0.89, 0.95], "600 K": [0.94, 0.94, 0.95, 1.0], "900 K": [1.0, 1.0, 1.0, 1.1]}, "seebeck_mass_in_electron_masses": {"300 K": [3.0, 3.0, 3.0, 2.5], "600 K": [2.6, 2.6, 2.6, 2.4], "900 K": [2.4, 2.4, 2.3, 2.2]}, "highest_power_factor_over_relaxation_time_1e10_W_per_m_K2_s": {"300 K": 22, "600 K": 46, "900 K": 63}, "doping_at_that_power_factor_per_cm3": {"300 K": 3e+20, "600 K": 6e+20, "900 K": 8e+20}, "seebeck_coefficient_at_that_power_factor_microvolt_per_K": {"300 K": 156, "600 K": 166, "900 K": 175}, "gap_of_these_bands_eV": 2.06}, "ground_state": {"method": "r²SCAN", "program": "dft", "energy_above_hull_meV_per_atom": 0, "magnetic_order": "none"}, "notes_on_the_results": {"notes": ["The bands have a gap of 2.06 eV, against a gap of 2.08 eV without spin–orbit coupling.", "Within 0.3 eV of their top, the valence bands have maxima at Γ (one valley, shared by 2 bands)."], "on_the_method": {"known_error": "In our only tests with gaps over 1 eV in r²SCAN, on three oxides and TiCoSb, whose gaps reach 2.2 eV, it fell short of all 14 measured coefficients, typically by a third."}}, "run_times": {"this_property": ["r²SCAN+SOC single point with band energies, 3 runs (12 atoms, 32 k-points): from 9 s (bands at 15 k-points) to 32 s (bands at 108 k-points) on 16 vCPUs (AMD EPYC), summing to 69 s.", "BoltzTraP2, band interpolation and Boltzmann transport (12 atoms, 12 bands, 173 irreducible k-points): 3 s on 4 vCPUs (AMD EPYC).", "BoltzTraP2, band interpolation and search for valleys (12 atoms, 12 bands, 173 irreducible k-points): 2 s on 4 vCPUs (AMD EPYC).", "Together these used 19 vCPU-minutes."]}}